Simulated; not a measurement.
{"formula": "NiPdPtZn", "space_group": "I-4m2", "property": "optical response and colour of a metal", "method": {"name": "r²SCAN", "program": "dft", "known_error": "In our tests on 21 metals, its reflectance near 633 nm missed the measured one by 4 percentage points in the median, but by 19 to 28 in copper, TiN and AuAl₂, and in an earlier test by 38 in VN."}, "notes": ["The spectrum is that of independent particles, without local fields or spin–orbit coupling. The free electrons' damping isn't calculated, but taken as 0.1 eV. The transitions between bands are smeared by 0.1 eV, and their lifetimes, which would smooth peaks and dips, are left out.", "A reflectance is a flat surface's at normal incidence, and the colour is that of its mirror reflection in daylight. They and ε are means over polarisations. The film is free-standing and has that mean ε, and the sunlight is AM1.5G. The sphere is far smaller than the wavelength, and a value for a range is a mean over photon energy.", "These are the figures of the magnetic order that is given, and can change much with that order. The plasma energy and colour can be far off if the moments are false.", "The lowest plasmon is taken as the first energy at which ε₁ rises through zero with an ε₂ under 2, or under 5 if that zero is sharp.", "The remaining notes are on the crystal's structure and ground state.", "r²SCAN can give a metal moments that are too large, or that the real one lacks, and can choose the wrong order."], "structure": {"cell": {"a": 3.954, "c": 6.93}, "sites": [["Ni", "2a", 0, 0, 0], ["Pd", "2c", 0, 0.5, 0.25], ["Pt", "2d", 0, 0.5, 0.75], ["Zn", "2b", 0, 0, 0.5]], "relaxed_in": "r²SCAN", "starting_structure": "a calculated one from the Alexandria database"}, "values": {"unscreened_plasma_energy_of_free_electrons_eV": 5.57, "least_unscreened_plasma_energy_over_polarisations_eV": 5.28, "polarisation_of_plasmon_and_onset": "along c", "lowest_plasmon_eV": null, "interband_onset_eV": null, "reflectance_percent": {"450 nm": 63, "550 nm": 63, "633 nm": 61, "650 nm": 61}, "permittivity_at_633_nm": {"ε1": -3.7, "ε2": 28}, "interband_ε2": {"0.5 eV": 53, "0.75 eV": 30, "1 eV": 35, "1.25 eV": 29, "1.5 eV": 25, "2 eV": 27, "3 eV": 12, "5 eV": 5.6}, "plasmonic_quality_−ε1/ε2_at_633_nm": 0.13, "colour_CIELAB": {"L*": 83, "a*": -2, "b*": 0, "C*": 2}, "sunlight_absorbed_by_an_opaque_piece_percent": 35, "daylight_through_a_10_nm_film_percent": 17, "width_of_hyperbolic_range_eV": 0.0, "absorption_of_a_small_sphere_in_water_um2_per_um3": {"400 to 700 nm": 14, "700 to 1350 nm": 4.9}, "mean_interband_ε2_from_800_to_2500_nm": 33}, "ground_state": {"method": "r²SCAN", "program": "dft", "energy_above_hull_meV_per_atom": 41, "magnetic_order": "ferromagnetic"}, "notes_on_the_results": {"notes": ["The free electrons' plasma energy is 5.57 eV (5.3 across c and 6.1 along c). The plasmon is given for light polarised along c, where the crystal conducts best. That polarisation's ε₁ first rises through zero at 1.74 eV, but with an ε₂ of 24 that is too damped to count as a plasmon. That polarisation has no plasmon up to 24 eV.", "For light polarised along c, the ε₂ of the transitions between bands is already over 1 at 0.3 eV, the lowest energy that is looked at, so no onset is given.", "At 633 nm, depending on the polarisation, it reflects 63% across c and 58% along c, a contrast of 5 points.", "The absorption of a small sphere of it in water has no strong, clear peak between 0.5 and 5 eV, but rises to 86 μm² per μm³ by 5 eV. The sphere's plasmon needs ε₁ near −3.5 and a small ε₂.", "From 5.72 eV to 6.74 eV, ε₁ is negative for one polarisation and positive for another, and that is the widest of several such stretches. But to count as hyperbolic it has to be larger in size than ε₂ in both, and no such range is 0.05 eV wide. Within that stretch it comes nearest at 6.38 eV, where ε is −0.27 + 4.6i across c and 0.30 + 5.1i along c."]}, "run_times": {"this_property": ["r²SCAN single point with independent-particle optics (4 atoms, 3,888 k-points, 972-point k-mesh for the optics, 68 bands, k·p interpolation between the k-points, spin-polarised): 2.2 min on 4 vCPUs (AMD EPYC)."]}}